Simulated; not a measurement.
{"film": "amorphous Ga₂O₃", "defect": "one added H", "method": "Plane-wave PAW DFT in VASP 6.6.1, with the potentials In_d, Ga_d_GW, Zn, O and H, at 450 eV, in a periodic amorphous cell of about 72 metal atoms, made self-consistent at the one k-point (¼, ¼, ¼). Each run begins with a rough one in PBEsol, which in a charged cell gives a BRMIX warning, as it starts from neutral atoms. Every run is a single point at a structure that r²SCAN relaxed in our DFT code, in a cell that a learned potential had quenched. A defect's structure is a minimum from a search about one site. It needn't be the lowest there, nor its charge the stable one. The cell has one defect for about 100 O, and a uniform background cancels any charge. Its O are matched to the perfect film's by the least movement, which also names any vacant site, and a distance from the defect is from the nearest of that site and its H. r²SCAN and LAK are meta-GGAs, and HSE06 is a screened hybrid. A shift is a core electron's binding energy, as XPS sees it, less its element's mean in the perfect cell. An initial-state shift has no hole, and is that of the depth of r²SCAN's 1s level, for the metals too. A shift with the hole comes from the cost in total energy of taking an electron from one atom's O 1s, In 3d, Ga 2p or Zn 2p shell and out of the cell, while the valence electrons relax, without spin, and the atoms and the other core electrons are held. That cost less the 1s level's depth is set against its mean over eight O, or two atoms of that metal, drawn at random from the perfect cell, and the difference is added to the initial-state shift. A defect's cell is aligned with the perfect one on the levels of the half of the atoms that lie furthest from the defect. The atoms described are any hydroxyl's O, the nearest metal to any H on metal and, where electrons are trapped, the nearby metal or pair of metals whose spheres gain most s electrons in r²SCAN. Beside an H, those must also match the metals that hold the electrons in our DFT code. If that leaves no O or no metal, the most changed one is added, which is that within 4 Å whose 1s level the defect moves most, up or down. In, Ga and Zn count as bonded to O within 2.65, 2.35 and 2.5 Å, and to H within 2.45, 2.2 and 2.25, and H to O within 1.3.", "film's_making": "The film is modelled by 8 cubic, periodic and stoichiometric cells of 180 atoms, with no surface and no hydrogen of their own. A learned potential cooled each from a melt, at 10 K/ps from 1,900 to 700 K, at no pressure. r²SCAN relaxed the cells to zero pressure, though a cube keeps a shear stress of about 1 GPa, and aged them: it put a vacancy (neutral, and +2) or a proton at each O, or a hydride beside each metal atom, relaxed, undid that and relaxed again, and kept any form that was over 0.04 eV lower with no O–O or metal–metal bond. A wider search can still find lower ones. A sputtered or ALD film isn't made so, and its structure may differ.", "known_errors": "An initial-state shift can have the wrong sign beside a defect: in our first 450 or so defects, r²SCAN's hole added 0.4 to 1.0 eV at a hydroxyl, and took 0.3 to 1.0 eV from a metal with trapped electrons, 0.2 ± 0.1 from a hydride's metal and 0.1 ± 0.2 from an O beside a vacancy. Beside a charged defect that was alone, with no free carriers, the shifts would be roughly 0.2 eV higher for each positive charge and lower for each negative one, which can be 100% of them, and that isn't added. The few drawn atoms leave the zero of the shifts with a hole unsure by about 0.04 eV, or 8% of a shift of 0.5 eV. In five defects' cells, a cutoff of 600 eV or four k-points moved r²SCAN's shifts by at most 0.01 eV, or 2% of their mean size. Between gases, such shifts were within about 5% of those of PySCF with all electrons, though each metal had only two or three gases. No larger cell was tried, and no second code has repeated a film.", "lab_check": "Against hydroxyls' measured O 1s shifts in eight crystalline hydroxides and oxyhydroxides, r²SCAN's were 14% (0.16 eV) off on average, mostly too small, which passes our bar of 25%. LAK's and HSE06's were 12% off. In amorphous InGaZnO₄, ZnGa₂O₄ and ZnAl₂O₄, seven separations of O 1s from a metal's line, less the same in that metal's own oxide, were 92% (0.23 eV) off in r²SCAN, which misses that bar, though the sources themselves scatter by 0.1 to 0.3 eV. The shifts of metal–metal bonds in GaSe and InSe had the right sign and were 33% too small, but are too few for a test. No shift at a vacancy or a hydride was checked.", "series": "XPS shifts: added H atoms in amorphous Ga₂O₃", "cell": {"name": "cell 5, site 112", "atoms_with_no_defect": "Ga72 O108", "side_Å": 12.87, "film's_density_g/cm³": 5.26}, "charge": "−1", "hydrogen_is": "a hydroxyl", "atoms_within_4_Å_of_the_defect_or_described_below,_by_their_numbers_in_this_cell,_xyz_in_Å": "H 180: 0.00 0.00 0.00; O 109: 0.63 -0.67 -0.31; O 77: -0.93 1.80 0.55; O 172: -1.72 -0.23 -1.49; Ga 6: -0.24 -1.38 -1.94; Ga 23: 2.54 -0.04 -0.21; O 149: 1.99 1.62 -0.97; Ga 56: 0.51 2.68 -0.46; O 153: -2.21 -1.56 1.12; Ga 19: -0.07 1.89 2.27; Ga 32: 1.28 -0.07 2.68; O 179: 2.56 -0.76 1.55; O 89: -0.38 2.38 -2.20; O 78: 1.25 -0.81 -2.97; Ga 68: -3.14 -1.09 -0.57; O 174: -0.01 -1.48 3.05; Ga 50: -1.83 1.29 -2.57; Ga 26: -2.77 1.98 0.26; Ga 65: -1.80 -0.96 2.78; O 112: 1.20 2.97 1.45; O 177: 0.64 -3.02 -1.78; O 100: -3.82 0.46 0.33; O 135: 3.49 -1.17 -1.31; O 111: -2.27 -3.03 -1.05; O 113: -0.32 -3.82 1.04", "about_this_form": ["Its H is bonded as at charge +1, and metals nearby trap the two further electrons. Except in Ga-rich films with no In, such forms nearly always lie over their site's form at +1 in HSE06, even with the Fermi level at the conduction edge.", "The film doesn't go back once this defect is undone, so its changes include a lasting rearrangement."], "atoms": [{"line": "O 1s of atom 109", "is": "a hydroxyl's O", "neighbours_(and_how_many_O_each_metal_has)": "Ga at 1.98 Å (5 O), Ga at 2.01 Å (5 O); H at 0.970 Å", "from_the_defect_Å": 0.97, "in_the_perfect_film": "Ga at 1.80 Å (4 O), Ga at 1.83 Å (4 O), Ga at 1.92 Å (5 O)", "moved_from_there_Å": 3.48, "initial-state_shift_in_r²SCAN_eV": -0.05, "of_which_the_change_from_the_perfect_film_eV": -0.39, "shift_with_the_hole_eV": {"r²SCAN": 0.48, "LAK": 0.62, "HSE06": 0.46}}, {"line": "Ga 2p of atom 19", "is": "a metal with a share of the trapped electrons", "neighbours": "O at 1.85, 1.88 and 1.92 Å; nearest metal Ga at 2.42 Å", "from_the_defect_Å": 2.95, "in_the_perfect_film": "O at 1.80, 1.82, 1.82 and 1.85 Å; nearest metal Ga at 2.85 Å", "moved_from_there_Å": 0.52, "s_electrons_gained_in_r²SCAN": 0.09, "initial-state_shift_in_r²SCAN_eV": 0.35, "of_which_the_change_from_the_perfect_film_eV": 0.2, "shift_with_the_hole_eV": {"r²SCAN": -0.01, "LAK": -0.05, "HSE06": -0.03}}, {"line": "Ga 2p of atom 32", "is": "a metal with a share of the trapped electrons", "neighbours": "O at 1.84, 1.88 and 1.95 Å; nearest metal Ga at 2.42 Å", "from_the_defect_Å": 2.97, "in_the_perfect_film": "O at 1.79, 1.83, 1.85 and 1.88 Å; nearest metal Ga at 2.92 Å", "moved_from_there_Å": 0.31, "s_electrons_gained_in_r²SCAN": 0.09, "initial-state_shift_in_r²SCAN_eV": 0.33, "of_which_the_change_from_the_perfect_film_eV": 0.11, "shift_with_the_hole_eV": {"r²SCAN": -0.03, "LAK": -0.07, "HSE06": -0.06}}], "other_atoms_within_4_Å": {"columns": "the atom (and its neighbours), its distance from the defect in Å, its initial-state shift in r²SCAN, and the change in that from the perfect film, in eV", "rows": ["O 77 (Ga3) 2.10 0.46 0.07", "O 172 (Ga3) 2.29 0.19 -0.40", "Ga 6 (5 O, was 4 O) 2.39 -0.24 -0.41", "Ga 23 (5 O, was 4 O) 2.55 -0.06 -0.22", "O 149 (Ga3) 2.74 0.06 -0.45", "Ga 56 (5 O) 2.76 0.30 -0.12", "O 153 (Ga3) 2.93 0.01 0.07", "O 179 (Ga3, was Ga2) 3.09 -0.09 -0.35", "O 89 (Ga3) 3.26 -0.06 0.01", "O 78 (Ga3) 3.32 -0.24 -0.34", "Ga 68 (5 O) 3.37 0.29 -0.07", "O 174 (Ga3) 3.39 0.96 0.78", "Ga 50 (4 O) 3.40 0.30 -0.06", "Ga 26 (4 O) 3.41 0.43 0.04", "Ga 65 (4 O, was 5 O) 3.45 0.72 0.56", "O 112 (Ga3) 3.52 -0.14 -0.30", "O 177 (Ga3) 3.57 -0.44 -0.44", "O 100 (Ga3) 3.86 0.28 -0.07", "O 135 (Ga3) 3.91 -0.47 -0.25", "O 111 (Ga3) 3.93 -0.20 -0.17", "O 113 (Ga3) 3.97 0.58 -0.01"]}, "initial-state_shifts_in_r²SCAN_of_the_cell's_107_O_other_than_a_hydroxyl's": {"mean_change_from_the_perfect_film_of_the_14_within_4_Å_eV": -0.13, "greatest_eV": {"here": 1.32, "at_the_same_sites_in_the_perfect_film": 1.3}, "number_over_+0.8_eV": {"here": 3, "at_the_same_sites_in_the_perfect_film": 1}}, "rough_addition_to_the_shifts_beside_the_defect_if_it_were_alone,_with_no_background_or_free_carriers,_as_a_point_charge_in_the_film's_calculated_static_permittivity_eV": -0.24, "mean_seconds_for_one_hole_on_16_vCPUs,_with_the_last_two_starting_from_r²SCAN's_orbitals": {"the start in PBEsol": 239, "r²SCAN": 313, "LAK": 308, "HSE06": 2515}, "run_times": ["r²SCAN ground state, with core levels and field gradients, in VASP, 2 runs (180 to 181 atoms): 649 to 764 s each on 16 vCPUs (AMD EPYC, Intel Xeon).", "single points with a core hole in r²SCAN, then LAK, then HSE06, in VASP, 3 runs (181 atoms): 2,661 to 4,042 s each on 16 vCPUs (AMD EPYC, Intel Xeon).", "LAK ground state, with core levels and field gradients, in VASP (181 atoms): 608 s on 16 vCPUs (Intel Xeon).", "HSE06 ground state, with core levels and field gradients, in VASP (181 atoms): 2,907 s on 16 vCPUs (AMD EPYC)."]}